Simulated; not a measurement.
{"formula": "Ba8GaGe2", "space_group": "C2/m", "property": "Bader charges", "method": {"name": "r²SCAN, with Bader's analysis of the density", "program": "our DFT code", "known_error": "In our tests on over 100 crystals, our DFT code's and VASP's mean charges of an element differed by 0.01 e in the median, and by about 0.3 e at most, in perchlorates, where our DFT code's match a calculation with all the electrons."}, "notes": ["Sites are numbered by element in the order of the structure's list, and are given only where an element's atoms differ by 0.05 e or more.", "A Bader charge is not an oxidation state: in a salt it's usually smaller, and in an alloy it also counts how the atoms share the space.", "Our own script averages the atoms' charges, and gives any maximum of the density on a bond between two like atoms of a non-metal or metalloid to those atoms."], "caution": "Some of these results are doubtful; see the notes after them.", "structure": {"cell": {"a": 21.204, "b": 5.736, "c": 7.958, "beta": 102.42}, "sites": [["Ba", "4i", 0.0916, 0, 0.4346], ["Ba", "4i", 0.1657, 0, 0.9545], ["Ba", "4i", 0.291, 0, 0.6766], ["Ba", "4i", 0.46, 0, 0.1948], ["Ga", "2a", 0, 0, 0], ["Ge", "4i", 0.3033, 0, 0.2732]], "relaxed_in": "r²SCAN", "starting_structure": "a calculated one from the Alexandria database"}, "values": {"mean_charges_e": null}, "ground_state": {"method": "r²SCAN", "program": "our DFT code", "energy_above_hull_meV_per_atom": 50, "magnetic_order": "antiferromagnetic"}, "notes_on_the_results": {"notes": ["A run for this analysis departs from the ground state's: a moment differs by 0.29 μB. So one of the two isn't converged, or they are in different states. For that reason its figures, which follow, don't count as the crystal's values.", "Bader charges, in e, as each element's mean: Ba +0.84, Ga −2.31 and Ge −2.19.", "Where an element's atoms differ, their charges by site are: Ba1 +0.69, Ba2 +1.00, Ba3 +0.86 and Ba4 +0.78.", "The atoms' regions have mean volumes, in Å³, of: Ba 38.6, Ga 59.1 and Ge 52.5.", "The remaining notes are on the crystal's structure and ground state.", "DFT often gives a metal weak moments that the real one lacks, so this one's may not be real."]}, "run_times": {"this_property": ["Our DFT code, r²SCAN single point with Bader charges (22 atoms, 100 k-points, spin-polarised): 9.7 min on 16 vCPUs (AMD EPYC).", "Our DFT code, r²SCAN single point with Bader charges (22 atoms, 100 k-points, spin-polarised): 21 min on 32 vCPUs (AMD EPYC).", "Together these used 14 vCPU-hours."]}}